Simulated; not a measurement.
{"formula": "CaB2S4", "space_group": "Cc", "property": "Bader charges", "method": {"name": "r²SCAN, with Bader's analysis of the density", "program": "our DFT code", "known_error": "In our tests on over 100 crystals, our DFT code's and VASP's mean charges of an element differed by 0.01 e in the median, and by about 0.3 e at most, in perchlorates, where our DFT code's match a calculation with all the electrons."}, "notes": ["Sites are numbered by element in the order of the structure's list, and are given only where an element's atoms differ by 0.05 e or more.", "A Bader charge is not an oxidation state: in a salt it's usually smaller, and in an alloy it also counts how the atoms share the space.", "Our own script averages the atoms' charges, and gives any maximum of the density on a bond between two like atoms of a non-metal or metalloid to those atoms.", "The remaining notes are on the crystal's structure and ground state.", "The gap in r²SCAN is typically 20 to 30% too narrow, by our tests."], "structure": {"cell": {"a": 6.468, "b": 14.626, "c": 6.046, "beta": 111.16}, "sites": [["Ca", "4a", 0, 0.1563, 0], ["B", "4a", 0.0772, 0.4814, 0.8699], ["B", "4a", 0.3003, 0.1408, 0.5397], ["S", "4a", 0.0972, 0.229, 0.4672], ["S", "4a", 0.2668, 0.495, 0.6932], ["S", "4a", 0.3167, 0.0603, 0.7705], ["S", "4a", 0.4604, 0.1408, 0.3475]], "relaxed_in": "r²SCAN", "starting_structure": "a calculated one from the Open Quantum Materials Database"}, "values": {"mean_charges_e": {"Ca": 1.59, "B": 1.71, "S": -1.25}, "charges_of_unlike_sites_e": {"B1": 1.64, "B2": 1.77, "S1": -1.29, "S2": -1.21, "S3": -1.22, "S4": -1.28}, "mean_basin_volumes_Å3": {"Ca": 15.2, "B": 3.7, "S": 27.7}}, "ground_state": {"method": "r²SCAN", "program": "our DFT code", "energy_above_hull_meV_per_atom": 50, "magnetic_order": "none"}, "notes_on_the_results": {"notes": ["The remaining notes are on the crystal's structure and ground state.", "Another structure of this formula, one built by analogy with a form of CaGa₂S₄, in space group Cccm, lies 50 meV per atom below the crystal."]}, "run_times": {"this_property": ["Our DFT code, r²SCAN single point with Bader charges (14 atoms, 144 k-points): 43 s on 4 vCPUs (Intel Xeon)."]}}